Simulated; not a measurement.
{"material": "amorphous SiO₂/largely crystalline HfO₂ with an oxide layer of Tl", "family": "dipole layers between amorphous silica and largely crystalline hafnia", "design": {"dopant": "Tl", "codopant": null, "share": 50}, "added_cations_1e14_per_cm2": {"Tl": 7.26}, "method": "Learned potentials made this structure. NEP89 quenched the two films, and PET-MAD relaxed them, and then, with every mass set to 25 u, melted the middle of the stack at 5000 K, held it at 3200 K for 4.5 ps, cooled it to 1400 K in 9 ps and then to 100 K, and relaxed it. r²SCAN at 500 eV (PAW, Γ point, dipole correction) then relaxed it for up to 12 steps, towards 0.12 eV/Å. Atoms tagged 0 stayed where the potentials put them, and those tagged 2 moved as one body. The undoped stacks' and crystalline oxides' values were calculated beforehand in the DFT code, with the same PAW files. A threshold shift is the vacuum step of a blank, which is the same stack with a layer of HfO₂, less this stack's.", "check_against_measurements": "This method missed its check: for six elements, differences between mean shifts were 0.32 V off, where 0.25 was allowed and predicting no change gives 0.44. That supports a large change's direction, and not its size. The other quantities are unchecked. No measured shift was compared for Tl.", "limits": "There is no silicon channel, gate metal or fixed charge, and the layer was put at the interface by hand. The potentials have no explicit long-range electrostatics. PET-MAD's energies favour large dipoles more than r²SCAN's do, so it probably exaggerates differences between layers. The slab's free faces can set its gap. The melt's height is fixed by an assumed volume for each oxide, which the added thickness mostly repeats.", "note": "This is one small glass. Its step scatters from glass to glass by 0.6 to 1.2 V, depending on the layer, so only the mean of many is a prediction. A state's shares are as the DFT code divides it among the atoms, and another division would give other shares.", "zero_of_the_shifts": "The blank only adds HfO₂ to HfO₂, which should shift nothing, yet its vacuum step lies 0.26 ± 0.05 V from that of the stack with no layer, for an unknown cause. So the zero of these shifts is unsure by about that much, and those from the blank were mostly more negative than the measured ones.", "threshold_shift_of_all_cells_V": {"mean": -1.111, "standard_error": 0.082, "cells": 122, "mean_from_the_stack_with_no_layer": -0.859}, "r2SCAN": {"vacuum_step_hafnia_less_silica_eV": -2.061, "slab_gap_eV": 3.062, "highest_filled_state_shares": {"O": 0.65, "Si": 0.01, "Hf": 0.03, "Tl": 0.31}, "lowest_empty_state_shares": {"O": 0.32, "Si": 0.01, "Hf": 0.26, "Tl": 0.41}, "threshold_shift_V": 0.401, "largest_force_left_eV_per_angstrom": 0.691, "dopants": {"Tl": {"effective_coordination_number": 3.56, "oxygen_bond_angstrom": 2.652, "share_of_its_oxygens_on_Si": 0.64, "share_of_its_oxygens_on_Hf": 0.41}}, "Si_O_Si_bridges": 46, "oxygens_on_one_Si": 5, "O_O_bonds": 0}, "structure_from_the_learned_potentials": {"cell_angstrom": [10.5, 10.5, 29.0], "elements": "O O O O O O Si O O O O Si O Si O O O O O O Si Si O O O Si O O Si Si O O Si O O O Si Si O O O Si O Si O Si O O O O O Si Si Si O O Si Si O Si O Si O Si O O O Si O O O Si O Hf Hf O O Hf O Hf Hf O O Hf O O Hf O O O O O Hf Hf Hf O O O O O O Hf O Hf O O O Hf O Hf O Hf Hf Hf O O Hf O O O O O O Hf O O O O O O O O Hf O O O Hf Hf O O Hf Hf O O Tl Tl O O Tl Tl O Tl Tl Tl O Tl", "tags": "011100101001001010101011100101000010110010110100011001110010010011011101122211221122222221111111222122221222111221111121211112221121122121222111111111111111", "positions_angstrom": [[5.513, 0.102, 5.468], [9.706, 0.583, 9.702], [0.482, 6.106, 12.881], [4.321, 4.422, 10.714], [1.048, 9.253, 6.232], [4.401, 6.578, 8.356], [4.447, 3.162, 9.666], [0.268, 1.223, 5.427], [6.092, 2.686, 10.447], [9.171, 1.807, 7.413], [7.974, 6.078, 5.299], [4.453, 1.725, 13.362], [6.774, 4.021, 6.277], [9.333, 6.546, 8.041], [8.013, 1.102, 11.541], [2.059, 8.61, 8.546], [6.535, 7.11, 10.038], [5.366, 3.629, 8.359], [9.168, 6.715, 9.651], [2.837, 3.448, 8.919], [5.21, 7.638, 9.274], [8.251, 4.642, 6.078], [4.681, 1.221, 14.869], [8.406, 9.014, 10.711], [3.078, 1.067, 12.756], [6.03, 10.327, 8.482], [4.247, 4.987, 6.314], [6.252, 0.083, 10.033], [10.263, 1.562, 8.566], [2.528, 8.594, 10.118], [8.074, 7.434, 7.486], [4.642, 2.486, 6.06], [9.298, 1.867, 5.793], [9.106, 3.44, 5.356], [10.141, 10.301, 12.289], [2.879, 0.58, 5.967], [6.448, 1.284, 11.109], [1.619, 6.0, 11.774], [4.71, 0.629, 7.942], [7.489, 8.835, 5.372], [4.399, 3.348, 13.18], [4.408, 0.924, 6.352], [1.773, 7.449, 10.985], [2.686, 1.088, 11.161], [7.22, 0.104, 7.429], [4.375, 4.727, 12.279], [5.75, 8.758, 8.245], [9.016, 5.047, 7.467], [2.831, 7.26, 6.411], [1.544, 2.231, 11.0], [2.285, 10.09, 10.704], [1.318, 0.357, 6.348], [1.547, 7.996, 7.138], [1.545, 3.451, 9.878], [3.024, 5.594, 12.573], [1.29, 4.855, 10.645], [7.268, 7.373, 6.053], [4.265, 6.544, 6.735], [7.378, 6.144, 14.526], [5.257, 3.793, 6.746], [1.049, 0.831, 7.885], [7.269, 5.614, 12.992], [5.643, 7.14, 6.092], [7.098, 10.354, 5.817], [3.943, 1.681, 10.334], [4.123, 8.28, 10.282], [0.276, 7.023, 7.421], [9.132, 10.452, 11.093], [5.646, 5.628, 12.7], [0.19, 3.054, 9.055], [8.124, 0.929, 5.155], [8.028, 7.451, 10.612], [2.415, 1.964, 19.487], [0.458, 1.88, 23.414], [0.459, 7.135, 23.412], [5.711, 3.033, 23.836], [7.477, 9.635, 18.244], [7.969, 6.143, 16.381], [9.212, 8.284, 23.837], [9.209, 9.72, 22.308], [0.329, 1.003, 19.648], [9.314, 9.997, 20.103], [2.203, 8.282, 23.838], [7.458, 7.136, 23.417], [7.458, 0.631, 21.828], [3.958, 0.63, 21.826], [2.209, 4.469, 22.316], [5.709, 8.284, 23.845], [9.209, 5.842, 23.786], [5.686, 4.691, 20.231], [3.784, 4.711, 18.09], [3.65, 7.549, 18.539], [5.628, 8.618, 18.416], [2.243, 9.022, 18.465], [7.484, 0.878, 19.497], [7.472, 4.964, 18.033], [7.462, 3.357, 22.021], [3.958, 5.882, 21.83], [0.462, 5.873, 21.833], [6.276, 7.357, 16.989], [0.46, 3.348, 22.023], [3.958, 7.133, 23.417], [5.706, 0.593, 23.782], [2.207, 9.718, 22.307], [0.838, 7.639, 18.797], [0.458, 8.597, 22.014], [2.211, 5.84, 23.787], [5.71, 4.473, 22.311], [4.043, 10.091, 18.071], [4.126, 0.842, 19.754], [5.687, 1.024, 12.528], [5.708, 9.721, 22.313], [9.212, 4.471, 22.315], [7.363, 5.845, 19.794], [5.673, 9.916, 20.167], [7.845, 1.953, 17.772], [2.077, 3.511, 18.143], [5.69, 1.894, 19.368], [2.206, 3.03, 23.844], [0.306, 2.304, 18.069], [3.959, 3.356, 22.026], [9.193, 7.629, 16.731], [2.18, 5.033, 20.162], [4.084, 5.835, 19.666], [7.898, 4.184, 12.701], [9.207, 0.59, 23.781], [3.959, 8.604, 22.028], [0.458, 0.624, 21.829], [9.17, 4.664, 20.111], [0.481, 4.827, 18.138], [7.457, 5.883, 21.833], [9.121, 4.436, 16.25], [9.392, 8.726, 18.395], [9.209, 3.032, 23.841], [5.707, 5.842, 23.785], [2.554, 2.9, 16.411], [7.459, 1.887, 23.41], [0.29, 5.952, 19.728], [7.458, 8.604, 22.026], [2.207, 0.588, 23.779], [3.958, 1.883, 23.412], [9.117, 3.463, 18.076], [2.253, 9.913, 20.17], [0.487, 10.083, 18.078], [4.361, 5.958, 15.83], [6.642, 10.178, 14.729], [5.844, 7.183, 19.762], [8.002, 6.794, 12.087], [5.61, 2.939, 16.806], [9.705, 2.838, 13.353], [9.13, 2.023, 19.94], [2.312, 0.746, 15.671], [10.415, 8.474, 13.749], [8.152, 3.987, 10.12], [8.946, 7.167, 19.573], [0.908, 5.345, 15.196]]}, "structure_after_r2SCAN": {"cell_angstrom": [10.5, 10.5, 29.0], "elements": "O O O O O O Si O O O O Si O Si O O O O O O Si Si O O O Si O O Si Si O O Si O O O Si Si O O O Si O Si O Si O O O O O Si Si Si O O Si Si O Si O Si O Si O O O Si O O O Si O Hf Hf O O Hf O Hf Hf O O Hf O O Hf O O O O O Hf Hf Hf O O O O O O Hf O Hf O O O Hf O Hf O Hf Hf Hf O O Hf O O O O O O Hf O O O O O O O O Hf O O O Hf Hf O O Hf Hf O O Tl Tl O O Tl Tl O Tl Tl Tl O Tl", "tags": "011100101001001010101011100101000010110010110100011001110010010011011101122211221122222221111111222122221222111221111121211112221121122121222111111111111111", "positions_angstrom": [[5.513, 0.102, 5.468], [9.729, 0.588, 9.718], [0.461, 6.097, 12.882], [4.357, 4.519, 10.66], [1.048, 9.253, 6.232], [4.401, 6.578, 8.356], [4.464, 3.215, 9.662], [0.268, 1.223, 5.427], [6.151, 2.75, 10.446], [9.171, 1.807, 7.413], [7.974, 6.078, 5.299], [4.496, 1.833, 13.347], [6.774, 4.021, 6.277], [9.333, 6.546, 8.041], [8.007, 1.101, 11.52], [2.059, 8.61, 8.546], [6.531, 7.126, 10.046], [5.366, 3.629, 8.359], [9.169, 6.707, 9.65], [2.837, 3.448, 8.919], [5.211, 7.637, 9.27], [8.251, 4.642, 6.078], [4.754, 1.559, 14.884], [8.407, 9.013, 10.714], [3.132, 1.109, 12.757], [6.03, 10.327, 8.482], [4.247, 4.987, 6.314], [6.223, 0.104, 10.035], [10.263, 1.562, 8.566], [2.531, 8.616, 10.104], [8.074, 7.434, 7.486], [4.642, 2.486, 6.06], [9.298, 1.867, 5.793], [9.106, 3.44, 5.356], [10.112, 10.309, 12.311], [2.879, 0.58, 5.967], [6.449, 1.32, 11.088], [1.574, 6.031, 11.742], [4.71, 0.629, 7.942], [7.489, 8.835, 5.372], [4.368, 3.433, 13.063], [4.408, 0.924, 6.352], [1.713, 7.511, 10.989], [2.734, 1.135, 11.16], [7.22, 0.104, 7.429], [4.349, 4.823, 12.225], [5.75, 8.758, 8.245], [9.016, 5.047, 7.467], [2.831, 7.26, 6.411], [1.581, 2.258, 10.997], [2.324, 10.109, 10.745], [1.318, 0.357, 6.348], [1.547, 7.996, 7.138], [1.544, 3.465, 9.868], [2.999, 5.688, 12.512], [1.272, 4.887, 10.613], [7.268, 7.373, 6.053], [4.265, 6.544, 6.735], [7.176, 6.664, 14.503], [5.257, 3.793, 6.746], [1.049, 0.831, 7.885], [7.176, 5.781, 13.103], [5.643, 7.14, 6.092], [7.098, 10.354, 5.817], [3.994, 1.73, 10.345], [4.111, 8.265, 10.283], [0.276, 7.023, 7.421], [9.122, 10.457, 11.096], [5.582, 5.757, 12.702], [0.191, 3.056, 9.054], [8.124, 0.929, 5.155], [8.033, 7.451, 10.604], [2.628, 2.849, 19.282], [0.669, 2.767, 23.168], [0.67, 8.022, 23.166], [5.922, 3.92, 23.59], [7.689, 10.509, 17.994], [8.185, 6.954, 16.166], [9.423, 9.172, 23.591], [9.42, 10.607, 22.062], [0.536, 1.858, 19.41], [9.513, 10.874, 19.858], [2.414, 9.17, 23.592], [7.669, 8.024, 23.171], [7.669, 1.518, 21.582], [4.168, 1.518, 21.58], [2.419, 5.356, 22.07], [5.92, 9.171, 23.599], [9.42, 6.73, 23.54], [5.908, 5.581, 19.989], [4.024, 5.557, 17.872], [3.864, 8.433, 18.308], [5.831, 9.502, 18.177], [2.449, 9.892, 18.213], [7.686, 1.75, 19.23], [7.729, 5.816, 17.799], [7.673, 4.244, 21.775], [4.169, 6.769, 21.584], [0.672, 6.761, 21.587], [6.533, 8.212, 16.808], [0.671, 4.235, 21.777], [4.169, 8.02, 23.171], [5.916, 1.48, 23.536], [2.418, 10.605, 22.061], [1.046, 8.511, 18.559], [0.669, 9.485, 21.768], [2.422, 6.728, 23.541], [5.921, 5.36, 22.065], [4.238, 10.97, 17.85], [4.343, 1.72, 19.505], [5.719, 1.123, 12.528], [5.919, 10.608, 22.067], [9.423, 5.358, 22.069], [7.567, 6.733, 19.551], [5.889, 10.791, 19.922], [8.071, 2.8, 17.503], [2.296, 4.406, 17.967], [5.908, 2.776, 19.155], [2.417, 3.917, 23.598], [0.536, 3.171, 17.838], [4.17, 4.243, 21.78], [9.402, 8.488, 16.451], [2.391, 5.905, 19.915], [4.301, 6.715, 19.407], [7.772, 4.291, 13.241], [9.418, 1.477, 23.535], [4.17, 9.492, 21.782], [0.669, 1.511, 21.583], [9.374, 5.547, 19.888], [0.68, 5.698, 17.919], [7.668, 6.77, 21.587], [9.382, 5.292, 15.995], [9.591, 9.589, 18.116], [9.42, 3.919, 23.595], [5.918, 6.729, 23.539], [2.804, 3.77, 16.233], [7.67, 2.774, 23.164], [0.488, 6.838, 19.489], [7.668, 9.492, 21.78], [2.418, 1.475, 23.533], [4.168, 2.77, 23.166], [9.321, 4.297, 17.869], [2.445, 10.788, 19.922], [0.672, 10.952, 17.849], [4.736, 7.256, 15.319], [7.494, 11.84, 14.684], [6.062, 8.073, 19.525], [8.034, 6.689, 12.027], [5.557, 3.838, 16.417], [10.059, 3.879, 13.776], [9.33, 2.907, 19.685], [2.331, 1.615, 15.626], [11.604, 9.152, 13.454], [8.364, 3.959, 10.519], [9.152, 8.04, 19.304], [1.371, 6.214, 15.176]]}, "run_times": ["melt and quench of 2 cells with the learned potential PET-MAD, 64 runs (156 atoms): 1,839 to 5,260 s each on 4 vCPUs (AMD EPYC, Intel Xeon).", "r²SCAN relaxation, 122 runs (156 atoms): 89 to 1,435 s each on 16 vCPUs (AMD EPYC, Intel Xeon).", "HSE06 single point, 4 runs (156 atoms): 441 to 870 s each on 16 vCPUs (AMD EPYC, Intel Xeon)."]}